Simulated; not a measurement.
{"formula": "Y6FeSe2", "space_group": "P-62m", "property": "plasma frequency and Fermi velocity", "method": {"name": "r²SCAN", "program": "The DFT code and BoltzTraP2 26.3.1", "known_error": "In our tests on 28 metals, its plasma frequencies missed the measured ones by 13% in the median and were mostly too high, most of all in the magnets Fe and FeSn, at 1.7 and 2.6 times the measured."}, "notes": ["BoltzTraP2 interpolated the bands from 510 irreducible k-points. The sums over the Fermi surface are at 300 K, without spin–orbit coupling. The plasma frequency is Drude's, unscreened. All electrons are taken to have one mean free path λ, which isn't calculated. Correlations that make electrons heavier are left out.", "These are the figures of the magnetic order that is given, and can change much with that order.", "The remaining notes are on the crystal's structure and ground state.", "r²SCAN can give a metal moments that are too large, or that the real one lacks, and can choose the wrong order."], "values": {"plasma_frequency_eV": 1.59, "rms_fermi_velocity_1e5_m_per_s": 1.97, "resistivity_times_mean_free_path_1e-16_ohm_m2": 46.1, "lowest_plasma_frequency_eV": 1.13, "highest_plasma_frequency_eV": 2.24, "resistivity_times_mean_free_path_along_best_axis_1e-16_ohm_m2": 25.1, "resistivity_times_mean_free_path_along_worst_axis_1e-16_ohm_m2": 79.0, "spin_polarisation_of_current_percent": -20}, "structure": {"cell": {"a": 8.066, "c": 4.002}, "sites": [["Y", "3f", 0.4061, 0, 0], ["Y", "3g", 0.756, 0, 0.5], ["Fe", "1a", 0, 0, 0], ["Se", "2d", "1/3", "2/3", 0.5]], "relaxed_in": "r²SCAN", "starting_structure": "a calculated one from the Open Quantum Materials Database"}, "ground_state": {"method": "r²SCAN", "program": "dft", "energy_above_hull_meV_per_atom": 153, "magnetic_order": "ferromagnetic"}, "notes_on_the_results": {"notes": ["The plasma frequency is 1.13 eV in the ab plane and 2.24 along c, with a root mean square of 1.59.", "The resistivity times λ is 79.0 × 10⁻¹⁶ Ω m² in the ab plane and 25.1 along c, with a harmonic mean of 46.1.", "The mean plasma frequency is 1.00 eV for the majority spin and 1.23 eV for the minority spin, which add in squares. In these sums the two spins have 0.21 and 0.41 states per eV and atom, with root-mean-square velocities of 2.14 and 1.87 × 10⁵ m/s. With one relaxation time, the current's spin polarisation is 20%, in favour of the minority spin."]}, "run_times": {"this_property": ["r²SCAN single point with band energies, 7 runs (9 atoms, 432 k-points, spin-polarised): from 30 s (bands at 49 k-points) to 1.8 min (bands at 320 k-points) on 16 vCPUs (Intel Xeon), summing to 8.0 min.", "BoltzTraP2, band interpolation and Boltzmann transport, 4 runs (9 atoms, 14 bands): from 5 s (49 irreducible k-points) to 9 s (510 irreducible k-points) on 4 vCPUs (AMD EPYC), summing to 27 s.", "Together these used 2.2 vCPU-hours."]}}